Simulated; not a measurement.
{"formula": "Mg2PdSn", "space_group": "Pmmn", "property": "orbital make-up of the electronic states", "method": {"name": "r²SCAN, with Löwdin's projections of the states", "program": "our DFT code", "known_error": "In our tests on 61 crystals, our DFT code and VASP agreed within 0.05 eV on a centre and 1 point on a share nine times in ten, but another choice of orbitals often changes a share by 10 to 60% of itself, and typically moves a centre by 0.1 eV, or by 0.3 for an early metal's d and 0.7 for a metal's p."}, "notes": ["Our DFT code projects the states on free atoms' orbitals, made orthogonal by Löwdin's method, and our own script averages over energy, so counts and shares are approximate.", "A shell's centre is the mean energy of the middle 80% of its filled states, over all its element's atoms, and its marks are the means around their 10% and 90% points. Its count includes its share of the bonds, so a formally empty shell has one too.", "Energies are from the Fermi level, and states are counted down to −12 eV, or −17 for Sn 5s and Sn 5p. A shell may have gaps between its marks, so its centre is a mean and needn't be a level. Weight in a distant band can pull a mark far out, and the centre too.", "Densities of states are of both spins, and are converged to about 5%, except beside narrow peaks and in dips. Those at the Fermi level are averaged over about 0.1 eV, so beside a steep edge they take in its tail.", "The rest of the states lies in shells that aren't named, such as most elements' outer s, or in no orbital, as between the atoms. Most metals' empty p shells aren't projected on, so their neighbours' counts and shares take in part of that weight.", "These states are calculated without spin–orbit coupling, which would split Sn 5p."], "values": {"filled_shells": {"Pd 4d": {"electrons_per_atom": 9.5, "centre_eV": -3.3, "lower_mark_eV": -4.4, "upper_mark_eV": -2.1}, "Sn 5s": {"electrons_per_atom": 1.7, "centre_eV": -7.8, "lower_mark_eV": -9.6, "upper_mark_eV": -2.2}, "Sn 5p": {"electrons_per_atom": 3.8, "centre_eV": -3.25, "lower_mark_eV": -5.7, "upper_mark_eV": -0.7}}, "states_at_the_fermi_level_per_eV_per_atom": 0.23, "mean_states_per_eV_per_atom_in_ranges_from_the_fermi_level": {"−1.5 to 0 eV": 0.33, "−0.3 to 0 eV": 0.25, "0 to 0.3 eV": 0.23, "0 to 1.5 eV": 0.3}, "shares_at_the_fermi_level_percent": {"Sn 5p": 44, "Pd 4d": 13, "Sn 5s": 6, "the rest": 36}, "states_at_the_fermi_level_per_eV_per_atom_of_its_element": {"Pd 4d": 0.12, "Sn 5s": 0.059, "Sn 5p": 0.41}}, "structure": {"origin_choice": 2, "cell": {"a": 4.757, "b": 6.025, "c": 5.209}, "sites": [["Mg", "4e", 0.25, 0.5012, 0.1707], ["Pd", "2a", 0.25, 0.25, 0.6817], ["Sn", "2b", 0.25, 0.75, 0.6532]], "relaxed_in": "r²SCAN", "starting_structure": "a calculated one from the Alexandria database"}, "ground_state": {"method": "r²SCAN", "program": "our DFT code", "energy_above_hull_meV_per_atom": 73, "magnetic_order": "none"}, "notes_on_the_results": {"notes": ["Within 1.5 eV of the Fermi level the density of states, per eV and atom and averaged over about 0.1 eV, is highest (0.48) at the lower end of that range. Within 1.5 eV of the Fermi level it is lowest (0.22) at −0.05 eV."]}, "run_times": {"this_property": ["Our DFT code, r²SCAN single point with density of states (8 atoms, 336 k-points, 2,002-point k-mesh for the density of states): 22 s on 16 vCPUs (AMD EPYC)."]}}